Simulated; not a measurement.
{"formula": "PbIF", "space_group": "P4/nmm", "property": "band gap under pressure", "method": {"name": "r²SCAN+rVV10, from cells of slightly less and more volume with the shape and atoms relaxed, at 0 K", "program": "dft", "known_error": "In our tests of r²SCAN on nine mostly stiff crystals without moments, the gap's dE/d ln V was on average 1.0 eV from the measured one and its dE/dP 7 meV per GPa, though a soft crystal's error per GPa can be many times that."}, "notes": ["Its molecules, chains or layers are only weakly bound to one another, so the modulus, and any slope per GPa, is rough.", "The slopes leave out spin–orbit coupling, which can change them.", "The remaining notes are on the crystal's structure and ground state.", "Without spin–orbit coupling, the gap in r²SCAN+rVV10 of a halide of Tl or Pb is typically about 10% too narrow.", "With spin–orbit coupling a gap in r²SCAN+rVV10 is usually too narrow, so it needn't be nearer the real one than the gap without."], "values": {"gap_slope_with_pressure_meV_per_GPa": -204, "gap_slope_with_log_volume_eV": 4.5, "least_direct_gap_slope_with_log_volume_eV": 4.5, "hydrostatic_bulk_modulus_GPa": 22.0}, "structure": {"origin_choice": 2, "cell": {"a": 4.21, "c": 8.906}, "sites": [["Pb", "2c", 0.25, 0.25, 0.1607], ["I", "2c", 0.25, 0.25, 0.6654], ["F", "2a", 0.75, 0.25, 0]], "relaxed_in": "r²SCAN+rVV10", "starting_structure": "a measured one from the Crystallography Open Database"}, "ground_state": {"method": "r²SCAN+rVV10", "program": "dft", "energy_above_hull_meV_per_atom": 0, "band_gap_eV": 2.14, "band_gap_with_spin_orbit_eV": 1.77, "magnetic_order": "none"}, "notes_on_the_results": {"notes": ["With 2% less and more volume (steps of 0.02 in ln V), and the shape and atoms relaxed, the pressure changes by +0.48 and −0.40 GPa, which is a bulk modulus of 22.0 GPa. Each 1% of volume changes a by 0.03% and c by 0.94%.", "The r²SCAN+rVV10 gap changes by −88 meV when squeezed and by +92 meV when stretched, so dE/d ln V is 4.50 eV and dE/dP is −204.3 meV per GPa.", "The gap stays direct, so the least direct gap has nearly the same slope."]}, "run_times": {"this_property": ["r²SCAN+rVV10 relaxation in a fixed cell, 4 runs (6 atoms, 294 k-points): from 7 s (3 steps) to 11 s (4 steps) on 16 vCPUs (AMD EPYC), summing to 36 s.", "r²SCAN+rVV10 relaxation in a fixed cell (6 atoms, 294 k-points, 3 steps): 19 s on 4 vCPUs (AMD EPYC).", "r²SCAN+rVV10 single point with band energies, 3 runs (6 atoms, 64 k-points, bands at 25 k-points): 6 to 7 s each on 4 vCPUs (AMD EPYC), summing to 20 s.", "Together these used 12 vCPU-minutes."]}}